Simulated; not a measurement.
{"property": "formation energy and charge levels of a defect in a 2D semiconductor or insulator", "host": "monolayer HfS₂ (1T)", "formula": "HfS2", "defect": "Se on a site of S", "symbol": "Se_S", "series": ["Atoms on a site of S, in monolayer HfS₂, with what is put in changing", "Monolayers with Se on the site of an anion, with the host changing"], "method": "Plane-wave PAW DFT in our DFT code, on a free-standing monolayer that repeats only in its plane, with no symmetry and no vibrations. r²SCAN+rVV10 made 66 rough relaxations in a cell of 36 sites at one k-point, from different sites, remade bonds, random moves and net spins, and from the lowest neutral shapes among 120 relaxations in the learned potential PET-MAD and in another. r²SCAN+rVV10 relaxed the lowest few at each charge in the main cell of 108 sites at Γ, and HSE06, which has no dispersion here, relaxed the lowest few of those, and each charge's shape at the next. r²SCAN+rVV10 also tried HSE06's lowest. rev-vdW-DF2 relaxed only r²SCAN+rVV10's lowest, or failing that HSE06's. Each of these three functionals has its own lattice, which is held. Forces were brought under 0.025 eV/Å. The charges from −2 to +2 were tried. The screened hybrid is a single point on HSE06's structure. It is r²SCAN with a share of exact exchange that follows the sheet's calculated screening, from 10% at short range to 100% at long range. Spin–orbit coupling is only in the values that name it, which are single points with any moment along the normal. Each listed charge's lowest state in the main cell was tested by our DFT code's search for lower electronic states. A charged cell is corrected to a lone defect by our own form of the dielectric-slab correction (after Komsa and others, Phys. Rev. X 4, 031044), with r²SCAN+rVV10's static polarisabilities and the far atoms' potentials.", "lab_check_and_known_error": "This kind missed its lab check for levels, sites and ionisation energies, and passed it for the type of doping. The levels were measured by tunnelling in Mo and W dichalcogenides on substrates, while these sheets are free, and are themselves uncertain by 0.1 to 0.35 eV. With spin–orbit shifts added, HSE06's one-electron levels missed 21 measured depths by 0.30 eV on average (14% of the gap, against a mark of 10%), mostly by being shallower, and ordered 87% of clearly different pairs rightly. Its charge transition levels missed 12 by 0.29 eV (15%), the screened hybrid's by 0.27 (14%), and both ordered only 55% rightly. HSE06 had the measured type of doping in 24 of 26 cases, and the site, shape or spin in 10 of 14, some of them measured on thicker crystals, and two hosts' ionisation energies missed by 3% on average. Before doubtful measurements were set aside those were 25 of 29, 10 of 15 and, for three hosts, 6%. No formation energy was checked against a measurement. In r²SCAN+rVV10, and mostly in Mo and W dichalcogenides, a cell about twice as large moved formation energies and levels by 0.02 eV on average (under 1% of the mean energy or gap), though a shallow carrier's can move by 0.2. In that functional VASP repeated 49 formation energies to 0.02 eV on average (0.7% of their mean size), and 99 levels to under 0.01 eV (0.3% of the gap). In 59 cases from across this kind, a search with three times the starts found an HSE06 state that was over 0.1 eV lower (4% of a typical gap) at 10 of 195 charges, by up to 0.85 eV, though at none in a Mo or W dichalcogenide.", "definitions": "A defect counts as named while its guests stay near their sites and no other atom leaves its own by most of a bond. Other defects of the same atoms, such as swaps, weren't searched in full. Charge transition levels are thermodynamic, between the lowest shapes and spins found at each charge, and include the weakly screened energy of charging a sheet in vacuum. Of the band gaps, only the screened hybrid's and G₀W₀'s have that energy too, so a level just beyond another method's edge (a negative depth) can be inside a free sheet's gap. The screened hybrid's depths can be a few tenths of an eV too large, as its gap is mostly wider than G₀W₀'s and lacks spin–orbit coupling. A substrate or a dielectric would narrow the gap, and make donors and acceptors shallower. A carrier spreads over the cell if its mean weight on the outer half of the atoms is over 60% of that on all. A charge that is only such a carrier isn't counted, and a method that doesn't hold a charge has no value for its levels. A defect that is positive at mid-gap acts as a donor, and one that is negative as an acceptor, while a neutral one may still be a deep trap. There two charges are given where a level lies within 0.1 eV, and a neutral defect's spread carrier counts as given up. The screening length is 2π times the in-plane polarisability. One-electron levels are Kohn–Sham eigenvalues above that method's valence band, aligned by the far atoms with no charge correction. They're among the ten bands on either side of the last filled one, less those that spread over the cell. Without spin or spin–orbit coupling each holds two electrons. HSE06's solid reservoirs have r²SCAN+rVV10's cells, which are scaled to its own minimum unless they hold layers, chains or molecules. In a limit that is rich in one of the host's elements, the monolayer sets the other's, and no further compound is considered. A method in which the monolayer is unstable against its elements has no such limits. Heights count from the bent sheet, and nearest atoms are in Å from the defect's middle, with z along the normal. Moments are Hirshfeld's. A small v is a vacancy.", "notes": ["In HSE06 the level to the charge +1 lies well inside the valence band, and isn't listed.", "At the charge -1, HSE06 didn't hold a further electron at the defect.", "At the charge -2, r²SCAN+rVV10 didn't hold a further electron at the defect.", "In the screened hybrid the charge +2 is stable over less than 0.15 eV, which is within the method's error."], "host_values": {"lattice_constants_Å": {"HSE06": [3.649], "r²SCAN+rVV10": [3.633], "rev-vdW-DF2": [3.629]}, "bonds_in_HSE06_Å": {"Hf–S": [2.55]}, "band_gap_eV": {"HSE06": 2.18, "screened hybrid": 3.05, "r²SCAN+rVV10": 1.63, "rev-vdW-DF2": 1.22, "r²SCAN+rVV10 with spin–orbit coupling": 1.56, "G₀W₀ from r²SCAN, on HSE06's structure": 3.04}, "valence_band_from_the_vacuum_eV": {"HSE06": -7.06, "screened hybrid": -7.5, "r²SCAN+rVV10": -6.71, "rev-vdW-DF2": -6.52, "r²SCAN+rVV10 with spin–orbit coupling": -6.64}, "static_screening_length_in_r²SCAN+rVV10_Å": 101.8, "carriers_trapped_by_the_perfect_sheet": {"about": "In the same cells and methods, the sheet with no defect was searched for a pair of holes or of electrons that traps itself, from joined atoms and broken bonds, and in HSE06 for a single carrier, from a few distortions. A positive depth means that they are lower trapped than in the band, and a negative one that the state is metastable. No barrier to trapping was calculated, and none of this was checked against a measurement.", "states": [{"carriers": "two holes", "structure_in_HSE06": "Of the host's atoms, these have drawn together: S–S from 3.65 to 2.09 Å. Of the host's atoms, these have drawn apart: Hf–S from 2.55 to 3.66 Å (×2). The sheet bends by 0.2 Å across the cell.", "transition": "(+2/0)", "above_the_valence_band_eV": {"HSE06": -0.27, "screened hybrid": 0.06, "r²SCAN+rVV10": -0.7}}]}, "formation_energy_eV_per_formula_unit": {"HSE06": -5.32, "r²SCAN+rVV10": -5.21, "rev-vdW-DF2": -4.72}}, "formation_energy_when_neutral_eV": {"from solid Se (P3_121) and α-S": {"HSE06": 0.34, "r²SCAN+rVV10": 0.41, "rev-vdW-DF2": 0.45}, "on the two limits": "They are lower bounds, since a guest's own compounds with the host's elements may form first, which can raise them by several eV.", "Hf-rich, with Se from solid Se (P3_121)": {"HSE06": -2.32, "r²SCAN+rVV10": -2.19, "rev-vdW-DF2": -1.91}, "S-rich, with Se from solid Se (P3_121)": {"HSE06": 0.34, "r²SCAN+rVV10": 0.41, "rev-vdW-DF2": 0.45}}, "charge_with_the_Fermi_level_at_mid_gap": {"HSE06": "0", "screened hybrid": "0", "r²SCAN+rVV10": "0", "rev-vdW-DF2": "0"}, "charges_stable_within_the_gap": {"HSE06": [0], "screened hybrid": [2, 0]}, "charge_transition_levels": [{"transition": "(+2/0)", "caution": "Some of these results are doubtful; see the notes after them.", "from_the_vacuum_eV": {"HSE06": -7.19, "screened hybrid": -7.29, "r²SCAN+rVV10": -7.25, "rev-vdW-DF2": -7.14, "r²SCAN+rVV10 with spin–orbit coupling": -7.25}, "above_the_valence_band_eV": {"HSE06": -0.14, "screened hybrid": 0.2, "r²SCAN+rVV10": -0.55, "rev-vdW-DF2": -0.63, "r²SCAN+rVV10 with spin–orbit coupling": -0.61}, "below_the_conduction_band_eV": {"HSE06": 2.32, "screened hybrid": 2.85, "r²SCAN+rVV10": 2.17, "rev-vdW-DF2": 1.85, "r²SCAN+rVV10 with spin–orbit coupling": 2.18}, "notes_on_the_results": {"caution": ["In HSE06 and the screened hybrid the perfect sheet's own level for trapped holes is deeper than this one or within 0.2 eV of it, so in this step the defect holds them little better, if at all. In the screened hybrid the two carriers come together (negative U), as no stable state was found at the charge +1."]}}], "agreement_of_the_methods": "HSE06, r²SCAN+rVV10 and rev-vdW-DF2 agree on the sign of the formation energy from the elements, and span 0.11 eV, or 24% of the largest. HSE06, screened hybrid, r²SCAN+rVV10 and rev-vdW-DF2 agree on its charge at mid-gap. From the vacuum, the 4 functionals' (+2/0) levels span 0.15 eV, or 7% of HSE06's gap.", "states": [{"charge": 2, "method": "HSE06", "net_spin_μB": 0, "structure": "One Se lies 0.41 Å outwards and 0.71 Å sideways from a site of S, with 1 S at 2.25 Å and 2 Hf at 2.74 and 2.86 Å. From it, that site's other neighbours are 1 Hf at 3.65 Å. Of the host's atoms, these have drawn apart: Hf–S from 2.55 to 3.58 Å. The sheet bends by 0.2 Å across the cell.", "Bader_charges_e": ["Se -0.38"], "one_electron_levels_in_the_gap_eV": {"HSE06": [], "r²SCAN+rVV10 with spin–orbit coupling": []}, "charge_correction_eV": 1.89, "nearest_atoms": ["Se 0.00 0.00 1.69", "S -2.24 0.00 1.51", "Hf -1.15 1.30 -0.43", "Hf 0.66 -2.08 -0.16", "Hf 2.73 1.37 -0.31", "S -1.13 -3.12 1.31", "S -1.14 3.30 1.17", "S 2.46 -0.86 -1.44", "S 4.22 0.25 1.35", "S 2.47 3.28 1.27", "S 2.45 -2.96 1.37", "S -1.12 -0.95 -1.61", "S 0.77 2.28 -1.63"]}, {"charge": 0, "method": "HSE06", "net_spin_μB": 0, "structure": "One Se lies 0.21 Å outwards from a site of S, with 3 Hf at 2.68 Å.", "Bader_charges_e": ["Se -1.05"], "one_electron_levels_in_the_gap_eV": {"HSE06": [], "r²SCAN+rVV10 with spin–orbit coupling": []}, "nearest_atoms": ["Se 0.00 0.00 1.67", "Hf 0.00 -2.12 0.04", "Hf -1.85 1.06 0.05", "Hf 1.84 1.06 0.04", "S -1.81 -1.04 -1.38", "S -0.01 2.09 -1.38", "S 1.81 -1.05 -1.39", "S 1.83 3.18 1.46", "S 3.67 0.00 1.46", "S -1.84 -3.18 1.46", "S -1.84 3.18 1.46", "S 1.84 -3.18 1.46", "S -3.68 0.00 1.47"], "next_states_found": [{"higher_by_eV": {"HSE06": 3.76}, "net_spin_μB": 2, "structure": "One Se lies 0.41 Å outwards and 0.69 Å sideways from a site of S, with 1 S at 2.26 Å and 2 Hf at 2.74 and 2.86 Å. From it, that site's other neighbours are 1 Hf at 3.62 Å. Of the host's atoms, these have drawn apart: Hf–S from 2.55 to 3.59 Å. The sheet bends by 0.2 Å across the cell."}]}], "run_times": ["r²SCAN+rVV10 single point in our DFT code (36 atoms): 14 s on 4 vCPUs (AMD EPYC).", "r²SCAN+rVV10 rough relaxations of the search, up to eight in turn, in our DFT code, 16 runs (36 atoms): 30 to 577 s each on 4 vCPUs (AMD EPYC, Intel Xeon).", "relaxations with a learned potential, and not DFT (36 atoms): 2 s on one shared H100.", "relaxations with the learned potential PET-MAD, and not DFT (36 atoms): 61 s on 16 vCPUs (AMD EPYC).", "r²SCAN+rVV10 single point in our DFT code, 4 runs (108 atoms): 43 to 66 s each on 16 vCPUs (AMD EPYC).", "r²SCAN+rVV10 relaxation in our DFT code, 10 runs (108 atoms): 64 to 223 s each on 16 vCPUs (AMD EPYC, Intel Xeon).", "HSE06 single point in our DFT code (108 atoms): 17 s on one H200.", "HSE06 relaxation in our DFT code, 3 runs (108 atoms): 206 to 760 s each on 16 vCPUs (AMD EPYC, Intel Xeon).", "HSE06 relaxation in our DFT code (108 atoms): 12 s on one H200.", "HSE06 relaxation in our DFT code, 2 runs (108 atoms): 20 to 21 s each on one H100.", "HSE06 search for a lower electronic state in our DFT code (108 atoms): 1,594 s on 16 vCPUs (AMD EPYC).", "r²SCAN+rVV10 search for a lower electronic state in our DFT code, 2 runs (108 atoms): 244 to 319 s each on 16 vCPUs (AMD EPYC, Intel Xeon).", "screened hybrid single point in our DFT code (108 atoms): 38 s on one H200.", "screened hybrid single point with a search for a lower electronic state in our DFT code (108 atoms): 3,118 s on 16 vCPUs (Intel Xeon).", "rev-vdW-DF2 single point in our DFT code (108 atoms): 30 s on 16 vCPUs (AMD EPYC).", "rev-vdW-DF2 relaxation with a search for a lower electronic state in our DFT code, 2 runs (108 atoms): 69 to 301 s each on 16 vCPUs (AMD EPYC, Intel Xeon).", "r²SCAN+rVV10 spin–orbit single point in our DFT code (108 atoms): 22 s on one H100.", "r²SCAN+rVV10 spin–orbit single point with a search for a lower electronic state in our DFT code (108 atoms): 1,315 s on 32 vCPUs (Intel Xeon).", "HSE06 search for a lower electronic state in our DFT code (108 atoms): 40 s on one H200.", "screened hybrid single point with a search for a lower electronic state in our DFT code (108 atoms): 53 s on one H200.", "r²SCAN+rVV10 spin–orbit single point with a search for a lower electronic state in our DFT code (108 atoms): 22 s on one H200."]}